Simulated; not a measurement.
{"material": "amorphous Zn₄₀B₃₇Si₂₃ oxide", "family": "silicate glasses and oxynitrides", "design": {"base": "B", "second": "Si", "second_percent": 23, "third": "Zn", "third_percent": 40, "fourth": null, "fourth_percent": 0, "nitrogen": 0}, "nominal_atomic_percent": {"B": 15.32, "O": 58.59, "Si": 9.52, "Zn": 16.56}, "method": "One cell of this glass, which learned potentials quenched from the melt and DFT then relaxed. One cell's values scatter about the glass's. Springs kept the hot anions from pairing. So fast a quench leaves more disorder than a real glass has, and the composition may really crystallise or unmix. VASP then calculated the cells in r²SCAN+rVV10 at one k-point, without spin. A cell counts as relaxed if no force is over 0.15 eV/Å. A learned potential proposes how the ions follow a strain or a field, and directions in which it slides are pinned. That can leave one cell's modulus a fifth too high. The moduli are Voigt's averages, an upper bound. Neighbours are counted within 1.32 times the cation's usual distance to its three nearest anions, and their means are over the cations. The mean bond length averages each kind of bond's median. The formation energy is from the elements' crystals and molecules, whose runs had their own cutoff and k-meshes, with no correction. The electrons' responses are plain r²SCAN's. The spectrum is of independent electrons on a finer mesh, with the empty bands raised by HSE06's shift. Tauc's line is fitted where α is 30,000 to 200,000 per cm, and no gap is given where it ends well below the cells' lowest transitions. The index is at 633 nm, from ε∞ in a finite field, with that spectrum's dispersion.", "check_against_measurements": {"summary": "Against measurements on dense films and bulk glasses of oxides and oxynitrides, this method's mean error, and its root-mean-square error in a change, were: density 1% low and 5% (45 cases); Young's modulus 18% low and 21% (29 cases); index 1% high and 3% (34 cases); dielectric constant κ 3% low and 37% (76 cases); Tauc gap 13% low and 23% (31 cases, and 1 with no value). Over amorphous materials of all sorts, they were 1% high and 2% for 50 bond lengths, and 1% high and 13% for 53 coordination numbers. No formation energy or thermal conductivity was compared.", "properties": {"density": {"bar": "met", "least_change_taken_as_resolved": "12%"}, "Young's modulus": {"bar": "missed, with an error in a change of 21% (23% among films), against a bar of 11% and 64% for predicting no change", "least_change_taken_as_resolved": "26%"}, "refractive index": {"bar": "missed, with an error in a change of 4.1% among films, against a bar of 3.5% and 19% for predicting no change", "least_change_taken_as_resolved": "7%"}, "dielectric constant κ": {"bar": "missed, with an error in a change of 37% (45% among films), against a bar of 15% and 90% for predicting no change", "least_change_taken_as_resolved": "57%"}, "Tauc gap": {"bar": "missed, with an error in a change of 23%, against a bar of 9% and 39% for predicting no change", "least_change_taken_as_resolved": "26%"}, "mean bond length": {"bar": "missed, with an error in a change of 2.7% among films, against a bar of 2% and 22% for predicting no change", "least_change_taken_as_resolved": "4%"}, "mean coordination number": {"bar": "missed, with an error in a change of 13% (15% among films), against a bar of 10% and 69% for predicting no change", "least_change_taken_as_resolved": "17%"}}}, "atoms_in_the_cell": {"B": 16, "O": 61, "Si": 10, "Zn": 17}, "density_g_per_cm3": 3.373, "youngs_modulus_gpa": 67.182, "mean_coordination": 3.767, "mean_bond_length_angstrom": 1.714, "formation_energy_ev_per_atom": -2.329, "static_dielectric_constant": 6.625, "refractive_index": 1.642, "bulk_modulus_gpa": 51.395, "shear_modulus_gpa": 26.199, "electronic_dielectric_constant": 2.654, "hse06_gap_between_levels_at_gamma_ev": 4.973, "failures": [], "structure_from_the_learned_potential": {"cubic_cell_side_angstrom": 10.761, "positions_angstrom": {"B": [[7.606, 2.627, 6.888], [2.571, 1.034, 4.946], [2.008, 6.764, 8.82], [3.643, 10.675, 9.289], [3.678, 3.933, 2.097], [5.116, 7.65, 0.875], [4.414, 5.706, 5.083], [0.374, 8.485, 4.1], [9.433, 8.371, 10.429], [7.343, 9.964, 8.086], [2.692, 3.187, 8.09], [7.055, 8.627, 10.131], [3.349, 8.373, 10.105], [9.186, 6.383, 6.936], [1.96, 7.713, 2.549], [2.627, 4.367, 4.292]], "O": [[1.918, 0.732, 3.726], [0.057, 8.794, 5.379], [9.542, 7.677, 7.234], [0.264, 9.935, 7.498], [3.76, 1.578, 4.902], [5.746, 5.787, 4.873], [4.782, 7.549, 7.51], [7.09, 1.739, 2.39], [2.559, 10.717, 8.472], [8.885, 2.258, 0.571], [1.611, 7.957, 3.866], [3.773, 9.637, 10.23], [1.597, 3.553, 7.352], [6.457, 0.413, 4.563], [8.524, 9.654, 5.481], [2.964, 1.471, 0.896], [10.29, 8.681, 3.033], [6.164, 8.307, 0.349], [6.471, 10.173, 7.048], [0.22, 2.824, 3.295], [6.784, 9.666, 9.301], [8.197, 7.873, 10.058], [7.545, 4.244, 1.55], [9.923, 0.79, 4.055], [2.49, 2.747, 9.377], [8.945, 2.74, 6.473], [8.695, 9.953, 7.881], [9.771, 4.195, 9.662], [2.232, 6.617, 7.451], [4.602, 0.827, 9.387], [4.021, 3.215, 7.69], [0.503, 0.472, 1.707], [7.357, 9.855, 2.553], [2.651, 3.83, 3.018], [9.649, 9.711, 10.644], [6.648, 3.107, 5.976], [2.345, 8.028, 9.269], [3.175, 4.025, 0.767], [7.866, 6.143, 6.592], [8.702, 4.36, 3.946], [1.839, 0.702, 6.068], [0.723, 3.047, 0.54], [7.652, 6.441, 2.799], [6.25, 8.554, 4.952], [9.971, 5.33, 1.781], [7.267, 2.164, 8.089], [5.097, 7.264, 2.161], [1.954, 6.413, 2.136], [2.199, 8.797, 1.709], [1.603, 5.766, 9.602], [10.084, 5.365, 6.987], [6.192, 2.487, 0.033], [2.71, 9.021, 6.49], [4.933, 0.153, 2.227], [1.464, 4.89, 4.666], [4.943, 4.01, 2.386], [3.627, 6.794, 5.298], [10.419, 1.827, 9.16], [3.817, 4.455, 5.005], [4.005, 7.348, 0.044], [10.467, 7.566, 10.725]], "Si": [[10.106, 2.794, 10.417], [7.395, 2.683, 1.081], [3.41, 7.592, 6.705], [9.747, 9.173, 6.607], [1.843, 10.244, 7.107], [6.38, 0.37, 2.913], [8.556, 5.125, 2.513], [6.892, 9.928, 5.502], [2.274, 2.723, 0.177], [0.423, 1.23, 3.107]], "Zn": [[10.317, 5.741, 10.538], [7.437, 4.737, 5.336], [10.298, 3.403, 7.784], [4.904, 1.137, 0.546], [4.761, 2.735, 5.934], [6.681, 8.113, 3.068], [5.898, 5.533, 2.732], [9.997, 0.029, 9.126], [6.278, 7.212, 6.399], [9.021, 10.004, 3.495], [0.677, 4.67, 2.805], [1.167, 5.257, 6.498], [2.598, 5.926, 0.462], [2.8, 10.662, 2.105], [0.273, 9.351, 1.277], [5.543, 2.409, 8.795], [9.47, 2.65, 4.605]]}}, "structure_relaxed_by_dft": {"cubic_cell_side_angstrom": 10.775, "positions_angstrom": {"B": [[7.632, 2.598, 6.894], [2.582, 1.031, 4.936], [1.99, 6.779, 8.852], [3.624, 10.701, 9.307], [3.696, 3.91, 2.103], [5.116, 7.686, 0.879], [4.425, 5.702, 5.095], [0.359, 8.487, 4.108], [9.423, 8.393, 10.438], [7.357, 10.027, 8.109], [2.701, 3.194, 8.094], [7.05, 8.696, 10.161], [3.321, 8.4, 10.144], [9.196, 6.398, 6.954], [1.961, 7.712, 2.553], [2.637, 4.35, 4.301]], "O": [[1.926, 0.736, 3.712], [0.038, 8.795, 5.388], [9.522, 7.703, 7.25], [0.262, 9.957, 7.495], [3.777, 1.572, 4.9], [5.757, 5.795, 4.883], [4.789, 7.558, 7.525], [7.11, 1.724, 2.385], [2.548, 10.733, 8.474], [8.911, 2.252, 0.57], [1.601, 7.964, 3.867], [3.729, 9.673, 10.269], [1.601, 3.566, 7.358], [6.452, 0.407, 4.564], [8.534, 9.705, 5.493], [2.97, 1.478, 0.894], [10.289, 8.68, 3.033], [6.134, 8.384, 0.345], [6.479, 10.193, 7.064], [0.229, 2.828, 3.278], [6.809, 9.756, 9.34], [8.174, 7.912, 10.084], [7.569, 4.231, 1.56], [9.949, 0.791, 4.058], [2.496, 2.76, 9.384], [8.975, 2.73, 6.48], [8.711, 9.995, 7.895], [9.774, 4.204, 9.678], [2.235, 6.634, 7.482], [4.593, 0.833, 9.397], [4.035, 3.217, 7.693], [0.5, 0.46, 1.699], [7.365, 9.859, 2.559], [2.664, 3.814, 3.022], [9.654, 9.736, 10.651], [6.668, 3.092, 5.989], [2.313, 8.044, 9.312], [3.188, 4.027, 0.77], [7.876, 6.136, 6.613], [8.719, 4.362, 3.957], [1.844, 0.693, 6.054], [0.73, 3.056, 0.532], [7.66, 6.44, 2.793], [6.272, 8.56, 4.975], [9.992, 5.33, 1.783], [7.289, 2.111, 8.089], [5.117, 7.275, 2.162], [1.954, 6.408, 2.138], [2.204, 8.798, 1.708], [1.583, 5.774, 9.633], [10.114, 5.391, 7.002], [6.218, 2.485, 0.021], [2.711, 9.028, 6.496], [4.936, 0.152, 2.221], [1.477, 4.884, 4.673], [4.964, 3.986, 2.394], [3.625, 6.781, 5.325], [10.448, 1.834, 9.169], [3.833, 4.442, 5.009], [4.003, 7.371, 0.048], [10.454, 7.582, 10.743]], "Si": [[10.125, 2.801, 10.426], [7.418, 2.673, 1.08], [3.414, 7.6, 6.72], [9.747, 9.196, 6.619], [1.841, 10.258, 7.104], [6.385, 0.363, 2.913], [8.575, 5.124, 2.518], [6.897, 9.947, 5.518], [2.282, 2.731, 0.169], [0.431, 1.232, 3.095]], "Zn": [[10.342, 5.745, 10.568], [7.445, 4.732, 5.35], [10.314, 3.425, 7.794], [4.917, 1.145, 0.539], [4.775, 2.737, 5.933], [6.705, 8.11, 3.096], [5.906, 5.526, 2.71], [10.025, 0.037, 9.137], [6.297, 7.21, 6.421], [9.038, 10.028, 3.493], [0.696, 4.684, 2.804], [1.185, 5.278, 6.502], [2.627, 5.923, 0.463], [2.816, 10.669, 2.092], [0.268, 9.347, 1.269], [5.56, 2.392, 8.789], [9.491, 2.653, 4.602]]}}, "run_times": ["melt and quench on the learned potential PET-MAD-S 1.6 (with VASP's single points, to correct its pressure), 6 runs (97 to 104 atoms): 1,607 to 5,132 s each on 16 vCPUs (AMD EPYC, Intel Xeon).", "r²SCAN+rVV10 relaxation in VASP, 6 runs (97 to 104 atoms): 497 to 4,247 s each on 16 vCPUs (AMD EPYC, Intel Xeon).", "r²SCAN response to a field in VASP, 4 runs (97 to 104 atoms): 993 to 2,735 s each on 16 vCPUs (AMD EPYC, Intel Xeon).", "r²SCAN+rVV10 force constants in VASP, 4 runs (97 to 104 atoms): 1,010 to 1,714 s each on 16 vCPUs (AMD EPYC, Intel Xeon).", "r²SCAN+rVV10 elastic constants in VASP, 6 runs (97 to 104 atoms): 2,167 to 3,738 s each on 16 vCPUs (AMD EPYC, Intel Xeon).", "HSE06 levels in VASP, 4 runs (97 to 104 atoms): 128 to 202 s each on 16 vCPUs (AMD EPYC, Intel Xeon).", "r²SCAN optical spectrum in VASP, 4 runs (97 to 104 atoms): 934 to 1,706 s each on 16 vCPUs (AMD EPYC).", "r²SCAN response to a field in VASP (again, by damped steps, as the Born charges had missed their sum rule) (104 atoms): 2,306 s on 16 vCPUs (Intel Xeon)."]}